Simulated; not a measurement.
{"formula": "Ba8Ca3Nb5O24", "space_group": "I4/mmm", "property": "Bader charges", "method": {"name": "r²SCAN, with Bader's analysis of the density", "program": "our DFT code", "known_error": "In our tests on over 100 crystals, our DFT code's and VASP's mean charges of an element differed by 0.01 e in the median, and by about 0.3 e at most, in perchlorates, where our DFT code's match a calculation with all the electrons."}, "notes": ["A Bader charge is not an oxidation state: in a salt it's usually smaller, and in an alloy it also counts how the atoms share the space.", "Our own script averages the atoms' charges, and gives any maximum of the density on a bond between two like atoms of a non-metal or metalloid to those atoms.", "Electrons between the atoms, as in an electride, count as an atom's unless the density has a maximum there.", "The remaining notes are on the crystal's structure and ground state.", "Without a U, r²SCAN can turn an insulating oxide or halide with moments into a metal.", "r²SCAN can give a metal moments that are too large, or that the real one lacks, and can choose the wrong order."], "caution": "The crystal's structure or ground state is in some doubt; see the notes after the results.", "values": {"mean_charges_e": {"Ba": 1.6, "Ca": 1.56, "Nb": 2.82, "O": -1.32}, "mean_basin_volumes_Å3": {"Ba": 23.0, "Ca": 10.7, "Nb": 8.9, "O": 14.0}}, "structure": {"cell": {"a": 8.381, "c": 17.026}, "sites": [["Ba", "16m", 0.2474, 0.2474, 0.3757], ["Ca", "2a", 0, 0, 0], ["Ca", "4d", 0, 0.5, 0.25], ["Nb", "2b", 0, 0, 0.5], ["Nb", "4c", 0, 0.5, 0], ["Nb", "4e", 0, 0, 0.2469], ["O", "4e", 0, 0, 0.1362], ["O", "4e", 0, 0, 0.3854], ["O", "8g", 0, 0.5, 0.1148], ["O", "8i", 0.2685, 0, 0], ["O", "8j", 0.2554, 0.5, 0], ["O", "16n", 0, 0.2315, 0.2608]], "relaxed_in": "r²SCAN", "starting_structure": "a calculated one from the Materials Project"}, "ground_state": {"method": "r²SCAN", "program": "our DFT code", "energy_above_hull_meV_per_atom": 36, "magnetic_order": "ferromagnetic"}, "notes_on_the_results": {"notes": ["The remaining notes are on the crystal's structure and ground state.", "The ground state's Fermi level lies about 0.3 eV below a gap of about 2.7 eV, with 1 hole between them for every 40 atoms. A functional without exact exchange, or a high symmetry, can spread out a carrier that the real crystal traps."]}, "run_times": {"this_property": ["Our DFT code, r²SCAN single point with Bader charges (40 atoms, 147 k-points, spin-polarised): 92 s on 16 vCPUs (AMD EPYC)."]}}